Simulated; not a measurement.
{"formula": "La2Pd4SnSi3", "space_group": "P-4m2", "property": "electric field gradients and quadrupole couplings", "method": {"name": "r²SCAN", "program": "our DFT code", "known_error": "In our tests on 74 crystals, 83 quadrupole couplings of various elements lay typically 10% from the measured ones, and within 25% four times in five, though small ones can be far off."}, "notes": ["The gradients are for atoms at rest. Vzz is the tensor's principal value of largest size. A coupling is the size of eQVzz/h, for the isotope's tabulated quadrupole moment Q (Stone, IAEA, INDC(NDS)-0833, 2021). A site's number counts its element's sites in the structure's order.", "Spin–orbit coupling is left out, which can move the gradients at and beside Sn. In our tests it moved some heavy elements' by next to nothing, and Bi's in Bi₂Se₃ by over half."], "caution": "Some of these results are doubtful; see the notes after them.", "structure": {"cell": {"a": 4.334, "c": 10.341}, "sites": [["La", "2g", 0, 0.5, 0.2421], ["Pd", "1a", 0, 0, 0], ["Pd", "1b", 0.5, 0.5, 0], ["Pd", "2g", 0, 0.5, 0.6441], ["Sn", "1c", 0.5, 0.5, 0.5], ["Si", "1d", 0, 0, 0.5], ["Si", "2g", 0, 0.5, 0.8801]], "relaxed_in": "r²SCAN", "starting_structure": "a calculated one from the Alexandria database"}, "values": {"sites": {"La": {"Vzz_1e21_V_per_m2": 5.58, "asymmetry": 0.2, "Vzz_axis": "along c", "isotope": "139La", "quadrupole_coupling_size_MHz": 27.8, "highest_NQR_line_MHz": 5.93}, "Pd1": {"Vzz_1e21_V_per_m2": 2.21, "asymmetry": 0.0, "isotope": "105Pd", "quadrupole_coupling_size_MHz": 35.3, "highest_NQR_line_MHz": 10.6}, "Pd2": {"Vzz_1e21_V_per_m2": 2.22, "asymmetry": 0.0, "isotope": "105Pd", "quadrupole_coupling_size_MHz": 35.4, "highest_NQR_line_MHz": 10.6}, "Pd3": {"Vzz_1e21_V_per_m2": -1.83, "asymmetry": 0.29, "isotope": "105Pd", "quadrupole_coupling_size_MHz": 29.2, "highest_NQR_line_MHz": 8.62}, "Sn": {"Vzz_1e21_V_per_m2": -18.1, "asymmetry": 0.0}, "Si1": {"Vzz_1e21_V_per_m2": -3.69, "asymmetry": 0.0}, "Si2": {"Vzz_1e21_V_per_m2": -0.15, "asymmetry": 0.44}}}, "ground_state": {"method": "r²SCAN", "program": "our DFT code", "energy_above_hull_meV_per_atom": 47, "magnetic_order": "none"}, "notes_on_the_results": {"notes": ["The gradient at Pd1, Pd2 and Pd3 is what is left of large parts that cancel. In our repeats of gradients over 0.3 × 10²¹ V/m² that passed our other checks, our DFT code's and VASP's sizes differed by over a quarter at 3 of 36 sites of Pd and 12 of 55 of Pt.", "At Pd1, Pd2, Pd3, Sn, Si1 and Si2, a coarser mesh of k-points may change the gradient by up to a quarter, or by 0.04 × 10²¹ V/m² where it is small."]}, "run_times": {"this_property": ["Our DFT code, r²SCAN single point with electric field gradients (10 atoms, 2,000 k-points): 25 s on 16 vCPUs (AMD EPYC).", "Our DFT code, r²SCAN single point with electric field gradients (10 atoms, 968 k-points): 44 s on 4 vCPUs (AMD EPYC).", "Together these used 9.6 vCPU-minutes."]}}